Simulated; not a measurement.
{"formula": "Sc2MgH2", "space_group": "I4/mmm", "property": "relaxed structure and formation energy", "method": {"name": "r²SCAN", "program": "dft", "known_error": "On compounds other than oxides and halides in our tests, it missed measured formation enthalpies by 0.06 eV per atom and volumes by 1.6% on average. Its competing phases and elements may have used any of our builds. Put on one zero, their energies agreed within 0.13 meV per atom in nine of ten, but about one magnetic run in fifty ended in another state."}, "notes": ["A learned potential took the relaxation's first steps, and DFT finished it. No distortion of lower symmetry was looked for, except any that an order of spins or orbitals brings, so the crystal may be unstable against one.", "The hull is built from a list of measured and predicted phases of these elements, in the same method. Most of those were relaxed by a learned potential and then loosely by DFT, which in a few left the potential's cell as it was.", "In our tests the cohesive energies of 22 transition metals missed by 0.4 eV per atom on average, and a compound carries its elements' errors in proportion.", "The states at the Fermi level are averaged over about 0.1 eV.", "The formation energy leaves out zero-point energy, which matters with so much hydrogen.", "The formation energy is relative to hcp Sc (ferromagnetic in r²SCAN, unlike the real metal; the moments lower that metal by about 40 meV per Sc atom), hcp Mg and H₂ molecules.", "Our list of phases has no other structure of this formula, so none was compared."], "values": {"formation_energy_eV_per_atom": -0.475, "energy_above_hull_meV_per_atom": 0, "cohesive_energy_eV_per_atom": 3.36, "band_gap_eV": 0.0, "states_at_fermi_level_per_eV_per_atom": 0.33, "unenhanced_sommerfeld_coefficient_mJ_per_K2_per_mol_of_atoms": 0.79, "density_g_per_cm3": 2.64, "volume_Å3_per_atom": 14.61, "magnetic_order": "none", "dimensions_of_bonding": 3, "is_polar": false, "nearest_neighbours_Å": {"Sc–H": 2.05, "Sc–Mg": 3.14}, "neighbours": {"Sc": "4 H at 2.05 Å, 4 Mg at 3.14 Å and 8 Sc (4 at 3.23 and 4 at 3.56 Å)", "Mg": "8 Sc at 3.14 Å and 4 Mg at 3.56 Å", "H": "4 Sc at 2.05 Å"}, "lowest_mixture_of_other_formulas": [{"formula": "ScH2", "space_group": "Fm-3m", "share_of_atoms": 0.6, "formation_energy_eV_per_atom": -0.749, "structure_is_from": "the Materials Project"}, {"formula": "ScMg", "space_group": "Pm-3m", "share_of_atoms": 0.4, "formation_energy_eV_per_atom": -0.039, "structure_is_from": "the Materials Project"}], "energy_above_that_mixture_meV_per_atom": -10}, "structure": {"cell": {"a": 3.559, "c": 11.531}, "sites": [["Sc", "4e", 0, 0, 0.3377], ["Mg", "2a", 0, 0, 0], ["H", "4d", 0, 0.5, 0.25]], "relaxed_in": "r²SCAN", "before_relaxation": {"source": "a calculated one from the Alexandria database", "space_group": "I4/mmm", "cell": {"a": 3.566, "c": 11.393}, "sites": [["Sc", "4e", 0, 0, 0.3393], ["Mg", "2a", 0, 0, 0], ["H", "4d", 0, 0.5, 0.25]]}}, "notes_on_the_results": {"notes": ["Through its 4 H, Sc shares edges with 4 Sc, and corners with 4 Sc (Sc–H–Sc 121°). That count leaves out Mg.", "The relaxed crystal is itself among the listed phases, one from Alexandria.", "No lower state came from starting with parallel spins."]}, "run_times": {"relaxation_and_ground_state": ["The learned potential PET-MAD, first guess at the structure, which DFT may not use (5 atoms): 14 s on 4 vCPUs (AMD EPYC).", "r²SCAN single point, 5 runs (5 atoms): from 3 s (147 k-points, spin-polarised) to 8 s (1,200 k-points) on 4 vCPUs, summing to 30 s.", "r²SCAN relaxation (5 atoms, 512 k-points, 7 steps): 9 s on 4 vCPUs (AMD EPYC).", "r²SCAN single point with band energies (5 atoms, 576 k-points, bands at 283 k-points): 7 s on 4 vCPUs (AMD EPYC).", "Together these used 4.0 vCPU-minutes."]}}